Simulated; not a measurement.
{"formula": "Sr2Mg2Zn3", "space_group": "C2/m", "property": "relaxed structure and formation energy", "method": {"name": "r²SCAN", "program": "dft", "known_error": "On alloys and other crystals with few anions or none in our tests, it missed measured formation enthalpies by 0.05 eV per atom and volumes by 1.5% on average. Its competing phases and elements may have used any of our builds. Put on one zero, their energies agreed within 0.13 meV per atom in nine of ten, but about one magnetic run in fifty ended in another state."}, "notes": ["A learned potential took the relaxation's first steps, and DFT finished it. No distortion of lower symmetry was looked for, except any that an order of spins or orbitals brings, so the crystal may be unstable against one.", "The hull is built from a list of measured and predicted phases of these elements, in the same method. Most of those were relaxed by a learned potential and then loosely by DFT, which in a few left the potential's cell as it was.", "The states at the Fermi level are averaged over about 0.1 eV.", "A label such as Zn1 counts that element's sites, in the structure's order.", "The formation energy is relative to fcc Sr (ferromagnetic in r²SCAN, unlike the real metal; the moments lower that metal by about 8 meV per Sr atom), hcp Mg and hcp Zn.", "Our list of phases has no other structure of this formula, so none was compared."], "values": {"formation_energy_eV_per_atom": -0.109, "energy_above_hull_meV_per_atom": 86, "cohesive_energy_eV_per_atom": 1.74, "band_gap_eV": 0.0, "states_at_fermi_level_per_eV_per_atom": 0.44, "unenhanced_sommerfeld_coefficient_mJ_per_K2_per_mol_of_atoms": 1.04, "density_g_per_cm3": 3.94, "volume_Å3_per_atom": 25.26, "magnetic_order": "none", "dimensions_of_bonding": 3, "is_polar": false, "nearest_neighbours_Å": {"Zn–Zn": 2.62, "Mg–Zn": 2.71, "Sr–Zn": 3.28}, "neighbours": {"Sr": "7 Zn at 3.28 to 3.58 Å, 4 Mg (2 at 3.43, 1 at 3.48 and 1 at 3.57 Å) and 3 Sr (2 at 3.82 and 1 at 3.90 Å)", "Mg": "5 Zn at 2.71 to 3.10 Å, 2 Mg at 3.18 Å and 4 Sr (2 at 3.43, 1 at 3.48 and 1 at 3.57 Å)", "Zn1": "2 Mg at 2.71 Å (180° apart) and 6 Sr (4 at 3.28 and 2 at 3.31 Å)", "Zn2": "1 Zn at 2.62 Å, 4 Mg (1 at 2.76, 1 at 3.07 and 2 at 3.10 Å) and 4 Sr (2 at 3.29, 1 at 3.42 and 1 at 3.58 Å)"}, "lowest_mixture_of_other_formulas": [{"formula": "SrMg2Zn", "space_group": "Cmcm", "share_of_atoms": 0.571, "formation_energy_eV_per_atom": -0.156, "structure_is_from": "Alexandria"}, {"formula": "SrZn2", "space_group": "Imma", "share_of_atoms": 0.429, "formation_energy_eV_per_atom": -0.246, "structure_is_from": "the Materials Project"}], "energy_above_that_mixture_meV_per_atom": 86}, "structure": {"cell": {"a": 9.348, "b": 5.266, "c": 8.424, "beta": 121.47}, "sites": [["Sr", "4i", 0.2562, 0, 0.8396], ["Mg", "4i", 0.1791, 0, 0.377], ["Zn", "2a", 0, 0, 0], ["Zn", "4i", 0.4883, 0, 0.3383]], "relaxed_in": "r²SCAN", "before_relaxation": {"source": "a calculated one from the Alexandria database", "space_group": "C2/m", "cell": {"a": 9.413, "b": 5.315, "c": 8.464, "beta": 121.39}, "sites": [["Sr", "4i", 0.2568, 0, 0.8387], ["Mg", "4i", 0.1776, 0, 0.3794], ["Zn", "2a", 0, 0, 0], ["Zn", "4i", 0.4858, 0, 0.3335]]}}, "notes_on_the_results": {"notes": ["No lower state came from starting with parallel spins."]}, "run_times": {"relaxation_and_ground_state": ["The learned potential PET-MAD, first guess at the structure, which DFT may not use (7 atoms): 11 s on 4 vCPUs (AMD EPYC).", "r²SCAN single point, 4 runs (7 atoms): from 8 s (196 k-points, light settings) to 28 s (60 k-points, spin-polarised) on 4 vCPUs (AMD EPYC), summing to 71 s.", "r²SCAN single point (7 atoms, 540 k-points): 13 s on 16 vCPUs (Intel Xeon).", "r²SCAN relaxation (7 atoms, 240 k-points, 5 steps): 6 s on 16 vCPUs (AMD EPYC).", "r²SCAN single point with band energies (7 atoms, 240 k-points, bands at 349 k-points): 6 s on 16 vCPUs (AMD EPYC).", "Together these used 12 vCPU-minutes."]}}